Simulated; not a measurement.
{"formula": "Ca3MnO4", "space_group": "Cmmm", "property": "relaxed structure and formation energy", "method": {"name": "r²SCAN+U (U = 1.7 eV on Mn)", "program": "dft", "known_error": "On oxides and halides with a U in our tests, it missed measured formation enthalpies by 0.03 eV per atom and volumes by 1% on average. Its competing phases and elements may have used any of our builds. Put on one zero, their energies agreed within 0.13 meV per atom in nine of ten, but about one magnetic run in fifty ended in another state."}, "notes": ["A learned potential took the relaxation's first steps, and DFT finished it. No distortion of lower symmetry was looked for, except any that an order of spins or orbitals brings, so the crystal may be unstable against one.", "The hull is built from a list of measured and predicted phases of these elements, in the same method. Most of those were relaxed by a learned potential and then loosely by DFT, which in a few left the potential's cell as it was.", "The energies of the metals with a U, and of O₂, F₂ and Cl₂, each have a shift that is fitted to measured formation enthalpies.", "A label such as Ca1 counts that element's sites, in the structure's order.", "The formation energy is relative to fcc Ca, Mn's fitted energy and O₂'s fitted energy.", "The relaxed crystal is itself among the listed phases, one from the Materials Project.", "Its gap is called direct or indirect in the zone of the magnetic cell, which is twice as large as the crystal's primitive cell and folds its bands.", "In our tests on oxides of divalent Mn or Ni, the gap in r²SCAN with a U was mostly too narrow, by up to 1.8 eV.", "r²SCAN+U can choose the wrong magnetic order, or give one to a crystal that really has none."], "values": {"formation_energy_eV_per_atom": -2.939, "energy_above_hull_meV_per_atom": 23, "band_gap_eV": 3.47, "gap_is_direct": false, "least_direct_gap_eV": 3.73, "density_g_per_cm3": 3.81, "volume_Å3_per_atom": 13.03, "magnetic_order": "antiferromagnetic", "kind_of_order_is_decided_in_this_method": true, "net_moment_μB_per_formula_unit": 0.0, "dimensions_of_bonding": 3, "is_polar": false, "nearest_neighbours_Å": {"Mn–O": 2.32, "Ca–O": 2.35}, "neighbours": {"Ca1": "6 O (2 at 2.38 and 4 at 2.39 Å) [CaO₆ octahedron]", "Ca2": "6 O at 2.35 Å [CaO₆ octahedron]", "Mn": "6 O at 2.32 Å [MnO₆ octahedron]", "O1": "2 Mn at 2.32 Å and 4 Ca (2 at 2.35 and 2 at 2.39 Å)", "O2": "1 Mn at 2.32 Å and 5 Ca (4 at 2.35 and 1 at 2.38 Å)"}, "shortest_distances_of_other_pairs_Å": {"Ca–Ca": 3.32, "Ca–Mn": 3.32, "Mn–Mn": 3.33}, "lowest_mixture_of_other_formulas": [{"formula": "CaO", "space_group": "Fm-3m", "share_of_atoms": 0.75, "formation_energy_eV_per_atom": -3.293, "structure_is_from": "the Materials Project"}, {"formula": "MnO", "space_group": "Fm-3m", "share_of_atoms": 0.25, "formation_energy_eV_per_atom": -1.97, "structure_is_from": "the Materials Project"}], "energy_above_that_mixture_meV_per_atom": 23}, "structure": {"cell": {"a": 6.644, "b": 9.408, "c": 3.335}, "sites": [["Ca", "2a", 0, 0, 0], ["Ca", "4f", 0.25, 0.25, 0.5], ["Mn", "2b", 0.5, 0, 0], ["O", "4h", 0.2573, 0, 0.5], ["O", "4i", 0, 0.2533, 0]], "relaxed_in": "r²SCAN+U (U = 1.7 eV on Mn)", "before_relaxation": {"source": "a calculated one from the Alexandria database", "space_group": "Cmmm", "cell": {"a": 6.703, "b": 9.514, "c": 3.368}, "sites": [["Ca", "2a", 0, 0, 0], ["Ca", "4f", 0.25, 0.25, 0.5], ["Mn", "2b", 0.5, 0, 0], ["O", "4h", 0.2577, 0, 0.5], ["O", "4i", 0, 0.2521, 0]]}}, "notes_on_the_results": {"notes": ["Through its 6 O, Ca1 shares edges with 10 Ca and 2 Mn, and corners with 6 Mn. Through its 6 O, Ca2 shares edges with 8 Ca and 4 Mn, and corners with 6 Ca (Ca–O–Ca 178 to 179°). Through its 6 O, Mn shares edges with 10 Ca and 2 Mn, and corners with 6 Ca.", "Another structure of this formula, one from the Materials Project in space group C2/m, lies 3 meV per atom below the crystal, which counts as a tie, and has nearly the same volume.", "Occupations of the d shells' natural orbitals, out of 1 for each spin, with U = 1.7 eV on Mn: Mn, majority 1.00 × 5 and minority 0.09 × 2, 0.03 × 3."]}, "run_times": {"relaxation_and_ground_state": ["The learned potential PET-OMat, first guess at the structure, which DFT may not use (8 atoms): 7 s on 4 vCPUs (Intel Xeon).", "r²SCAN+U single point, 11 runs (spin-polarised): from 8 s (8 atoms, 96 k-points, light settings) to 19 s (8 atoms, 384 k-points) on 4 vCPUs (AMD EPYC), summing to 2.0 min.", "r²SCAN+U single point, 2 runs (spin-polarised): 17 s (16 atoms, 192 k-points) and 21 s (32 atoms, 32 k-points, light settings) on 16 vCPUs (Intel Xeon).", "r²SCAN+U relaxation (8 atoms, 96 k-points, spin-polarised, 4 steps): 20 s on 4 vCPUs (Intel Xeon).", "r²SCAN+U relaxation (16 atoms, 192 k-points, spin-polarised, 4 steps): 13 s on 16 vCPUs (AMD EPYC).", "r²SCAN+U single point with band energies, 2 runs (16 atoms, 192 k-points, spin-polarised): 16 s (bands at 36 k-points) and 32 s (bands at 78 k-points) on 16 vCPUs (Intel Xeon).", "Together these used 36 vCPU-minutes."]}}